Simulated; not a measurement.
{"formula": "Rb2NaAl3F12", "space_group": "P2_1/m", "property": "refractive index and optical absorption", "method": {"name": "r²SCAN by independent particles, moved to HSE06's gap, without excitons, local fields, phonons or spin–orbit coupling", "program": "dft", "known_error": "In our tests on 54 crystals with direct gaps over 1.2 eV, it missed the refractive index measured below the gap by 3% on average, while Abbe numbers were about a quarter too high, and absorption near the edge was often only half the measured."}, "notes": ["The onsets rest on HSE06's gap, which is too narrow in such halides, and leave out excitons, which lower a real edge and so take back part of that error. In our tests on five, that gap lay from 1.5 eV under the measured edge of absorption to 0.3 above it.", "The remaining notes are on the crystal's structure and ground state.", "The gap of a halide in r²SCAN is typically 25 to 35% too narrow, by our tests."], "structure": {"cell": {"a": 7.081, "b": 6.982, "c": 9.822, "beta": 90.88}, "sites": [["Rb", "2e", 0.0041, 0.25, 0.3858], ["Rb", "2e", 0.5254, 0.25, 0.1399], ["Na", "2e", 0.2143, 0.25, 0.7446], ["Al", "2a", 0, 0, 0], ["Al", "2d", 0.5, 0, 0.5], ["Al", "2e", 0.7054, 0.25, 0.7741], ["F", "2e", 0.0787, 0.25, 0.0054], ["F", "2e", 0.4906, 0.25, 0.8622], ["F", "2e", 0.5139, 0.25, 0.4438], ["F", "2e", 0.9117, 0.25, 0.6797], ["F", "4f", 0.1368, 0.5343, 0.8546], ["F", "4f", 0.2052, 0.564, 0.109], ["F", "4f", 0.2751, 0.0407, 0.5674], ["F", "4f", 0.3918, 0.5583, 0.3345]], "relaxed_in": "r²SCAN", "starting_structure": "a measured one from the Crystallography Open Database"}, "values": {"refractive_index_at_long_wavelengths": 1.38, "electronic_permittivity": 1.9, "refractive_index_at_589_nm": 1.38, "birefringence_at_long_wavelengths": 0.003, "birefringence_at_589_nm": 0.003, "abbe_number": 130, "onset_of_direct_absorption_at_1_per_μm_eV": 9.52, "onset_above_band_gap_eV": 0.17, "onset_of_direct_absorption_at_10_per_μm_eV": 10.62, "direct_absorption_at_589_nm_per_μm": 0, "efficiency_of_an_ideal_solar_cell_0.5_μm_thick_by_direct_absorption_percent": 0.0}, "ground_state": {"method": "r²SCAN", "program": "dft", "energy_above_hull_meV_per_atom": 0, "magnetic_order": "none"}, "notes_on_the_results": {"notes": ["Every transition is moved up by 1.35 eV, which makes the least direct gap 9.35 eV, as in HSE06. That is also its band gap, to within 0.02 eV.", "The transition across r²SCAN's least direct gap, at Γ, is forbidden or nearly so: its Kane energy 2|p|²/m is under 0.01 eV. The first transition at that point whose mean Kane energy is 1 eV or more lies 0.07 eV higher.", "Some polarisation reaches 1 per μm at 9.43 eV, and at 9.88 eV all of them do, a spread of 0.44 eV. The first polarisation lies along b and the last at 35° from a, 90° apart.", "Up to 16 eV, the mean ε₂, smoothed, has a peak of 1.1 at 13.5 eV."]}, "run_times": {"this_property": ["HSE06 single point with band energies (36 atoms, 12 k-points, bands at 8 k-points): 41 s on 16 vCPUs (AMD EPYC).", "r²SCAN single point with independent-particle optics, 2 runs (36 atoms, 36 k-points): 16 s (1 k-point for the optics, 85 empty bands) and 5.5 min (127 empty bands) on 16 vCPUs (AMD EPYC).", "Together these used 1.7 vCPU-hours."]}}